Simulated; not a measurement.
{"formula": "La2SiO5", "space_group": "C2/c", "property": "orbital make-up of the electronic states", "method": {"name": "r²SCAN, with Löwdin's projections of the states", "program": "our DFT code", "known_error": "In our tests on 61 crystals, our DFT code and VASP agreed within 0.05 eV on a centre and 1 point on a share nine times in ten, but another choice of orbitals often changes a share by 10 to 60% of itself, and typically moves a centre by 0.1 eV, or by 0.3 for an early metal's d and 0.7 for a metal's p."}, "notes": ["Our DFT code projects the states on free atoms' orbitals, made orthogonal by Löwdin's method, and our own script averages over energy, so counts and shares are approximate.", "A shell's centre is the mean energy of the middle 80% of its filled states, over all its element's atoms, and its marks are the means around their 10% and 90% points. Its count includes its share of the bonds, so a formally empty shell has one too.", "What a shell has below the lowest energy that is counted, as in the 2s bands of N, O and F, is left out, so its count can be short.", "Energies are from the valence-band top, and states are counted down to −12 eV. A shell may have gaps between its marks, so its centre is a mean and needn't be a level. Weight in a distant band can pull a mark far out, and the centre too.", "The shares of the highest filled and the lowest empty state are means over any states that are degenerate with them. Those within 0.3 eV can differ, since a flatter band nearby can outweigh that state.", "The rest of the states lies in shells that aren't named, such as most elements' outer s, or in no orbital, as between the atoms. At the lowest empty state it is so large that the named shells are a poor description. Most metals' empty p shells aren't projected on, so their neighbours' counts and shares take in part of that weight.", "The d shell of La is wide enough to take in part of the neighbours' states, so its weight in the filled states can be too high.", "The f shell of La is empty in the free atom, so its count is mixed in from other states, and its weight in the filled states depends much on the projection.", "r²SCAN puts the empty f levels of La too low, so their share of the lowest empty states can be too high.", "The remaining notes are on the crystal's structure and ground state.", "The gap in r²SCAN is typically 20 to 30% too narrow, by our tests."], "caution": "The crystal's structure or ground state is in some doubt; see the notes after the results.", "structure": {"cell": {"a": 14.846, "b": 7.052, "c": 11.072, "beta": 121.6}, "sites": [["La", "8f", 0.0369, 0.2495, 0.4628], ["La", "8f", 0.1461, 0.1235, 0.8313], ["Si", "8f", 0.1787, 0.4153, 0.3126], ["O", "8f", 0.0167, 0.0891, 0.8947], ["O", "8f", 0.0964, 0.5143, 0.1589], ["O", "8f", 0.118, 0.2203, 0.3124], ["O", "8f", 0.1913, 0.4448, 0.9386], ["O", "8f", 0.2067, 0.13, 0.6649]], "relaxed_in": "r²SCAN", "starting_structure": "a calculated one from the Alexandria database"}, "values": {"filled_shells": {"La 5d": {"electrons_per_atom": 1.1, "centre_eV": -2.06, "lower_mark_eV": -4.0, "upper_mark_eV": -0.6}, "La 4f": {"electrons_per_atom": 0.2, "centre_eV": -1.08, "lower_mark_eV": -3.2, "upper_mark_eV": -0.2}, "Si 3p": {"electrons_per_atom": 0.9, "centre_eV": -3.57, "lower_mark_eV": -3.9, "upper_mark_eV": -2.2}, "O 2p": {"electrons_per_atom": 4.9, "centre_eV": -1.73, "lower_mark_eV": -4.0, "upper_mark_eV": -0.3}}, "shares_within_0.3_eV_of_the_valence_band_top_percent": {"O 2p": 91, "La 4f": 3, "La 5d": 3, "the rest": 4}, "shares_within_0.3_eV_of_the_conduction_band_bottom_percent": {"La 4f": 49, "La 5d": 39, "O 2p": 3, "Si 3p": 1, "the rest": 8}, "shares_of_the_highest_filled_state_percent": {"O 2p": 92, "La 4f": 3, "La 5d": 1, "the rest": 4}, "shares_of_the_lowest_empty_state_percent": {"La 4f": 28, "La 5d": 18, "O 2p": 3, "the rest": 51}}, "ground_state": {"method": "r²SCAN", "program": "our DFT code", "energy_above_hull_meV_per_atom": 23, "magnetic_order": "none"}, "notes_on_the_results": {"notes": ["The remaining notes are on the crystal's structure and ground state.", "The crystal lies 23 meV per atom above another structure of this formula, one from the Materials Project in space group P2_1/c."]}, "run_times": {"this_property": ["Our DFT code, r²SCAN single point with density of states (32 atoms, 4×4×4 k-mesh, 9×9×9 k-mesh for the density of states): 2.3 min on 16 vCPUs (AMD EPYC)."]}}